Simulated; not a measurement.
{"formula": "AgBi2F12", "space_group": "P-1", "property": "Raman spectrum", "method": {"name": "harmonic modes at Γ, from force constants by displacements in r²SCAN+rVV10, and Raman tensors by perturbation theory in PBEsol, with Placzek's formula for a powder's areas at 532 nm and 300 K, off resonance", "program": "The DFT code, with our own scripts for the modes, their symmetries and their areas", "known_error": "In our tests on 11 magnets with a gap, ten of them with a U, half of 62 measured Raman lines were met within 1.2%, and nine in ten within 3.8%."}, "notes": ["Strongest means of largest area. Widths aren't calculated, and a narrow line may stand taller.", "At third order the DFT code takes a magnet only in a GGA without a U, whose gap is usually far too narrow, and the response may then be several times too large. So the lines' areas, the permittivity and any longitudinal frequency are unsettled, and nothing that rests on them counts as a value.", "Only a few kinds of bond are examined in naming a mode's motion, so it may also stretch others.", "Scattering by magnons is left out.", "The vibrations are calculated without spin–orbit coupling, which can shift them with such heavy atoms.", "The remaining notes are on the crystal's structure and ground state.", "Without a U, the gap in r²SCAN+rVV10 of a compound with moments on an open d shell can be several times too narrow.", "r²SCAN+rVV10 can choose the wrong magnetic order, or give one to a crystal that really has none."], "caution": "Some of these results are doubtful; see the notes after them.", "structure": {"cell": {"a": 5.022, "b": 5.493, "c": 8.687, "alpha": 76.87, "beta": 89.71, "gamma": 66.81}, "sites": [["Ag", "1a", 0, 0, 0], ["Bi", "2i", 0.2293, 0.5283, 0.7188], ["F", "2i", 0.1854, 0.2384, 0.2785], ["F", "2i", 0.1668, 0.2657, 0.6167], ["F", "2i", 0.1946, 0.2806, 0.9344], ["F", "2i", 0.2959, 0.7486, 0.8712], ["F", "2i", 0.3133, 0.7605, 0.5342], ["F", "2i", 0.3457, 0.7027, 0.2207]], "relaxed_in": "r²SCAN+rVV10", "starting_structure": "a measured one from the Crystallography Open Database"}, "values": {"lines_allowed_by_symmetry": 21, "strongest_line_cm-1": null, "strongest_line_percent_of_area": null, "strongest_line_efficiency_1e-9_per_cm_per_sr": null, "total_efficiency_1e-9_per_cm_per_sr": null, "lines": [{"frequency_cm-1": 55, "symmetry": "Ag", "area_percent_of_strongest": null, "kinetic_energy_and_motion": "Bi 61%, F 39%"}, {"frequency_cm-1": 57, "symmetry": "Ag", "area_percent_of_strongest": null, "kinetic_energy_and_motion": "Bi 68%, F 32%"}, {"frequency_cm-1": 74, "symmetry": "Ag", "area_percent_of_strongest": null, "kinetic_energy_and_motion": "Bi 68%, F 32%"}, {"frequency_cm-1": 98, "symmetry": "Ag", "area_percent_of_strongest": null, "kinetic_energy_and_motion": "F 96%"}, {"frequency_cm-1": 108, "symmetry": "Ag", "area_percent_of_strongest": null, "kinetic_energy_and_motion": "F 96%"}, {"frequency_cm-1": 141, "symmetry": "Ag", "area_percent_of_strongest": null, "kinetic_energy_and_motion": "F 90%"}, {"frequency_cm-1": 152, "symmetry": "Ag", "area_percent_of_strongest": null, "kinetic_energy_and_motion": "F 98%"}, {"frequency_cm-1": 160, "symmetry": "Ag", "area_percent_of_strongest": null, "kinetic_energy_and_motion": "F 95%"}, {"frequency_cm-1": 168, "symmetry": "Ag", "area_percent_of_strongest": null, "kinetic_energy_and_motion": "F 92%"}, {"frequency_cm-1": 190, "symmetry": "Ag", "area_percent_of_strongest": null, "kinetic_energy_and_motion": "F 89%"}, {"frequency_cm-1": 218, "symmetry": "Ag", "area_percent_of_strongest": null, "kinetic_energy_and_motion": "F 94%"}, {"frequency_cm-1": 224, "symmetry": "Ag", "area_percent_of_strongest": null, "kinetic_energy_and_motion": "F 96%"}, {"frequency_cm-1": 244, "symmetry": "Ag", "area_percent_of_strongest": null, "kinetic_energy_and_motion": "F 98%"}, {"frequency_cm-1": 275, "symmetry": "Ag", "area_percent_of_strongest": null, "kinetic_energy_and_motion": "F 96%"}, {"frequency_cm-1": 297, "symmetry": "Ag", "area_percent_of_strongest": null, "kinetic_energy_and_motion": "F 93%"}, {"frequency_cm-1": 365, "symmetry": "Ag", "area_percent_of_strongest": null, "kinetic_energy_and_motion": "F 98%; stretches Bi–F"}, {"frequency_cm-1": 473, "symmetry": "Ag", "area_percent_of_strongest": null, "kinetic_energy_and_motion": "F 98%; stretches Bi–F"}, {"frequency_cm-1": 538, "symmetry": "Ag", "area_percent_of_strongest": null, "kinetic_energy_and_motion": "F 97%; stretches Bi–F"}, {"frequency_cm-1": 577, "symmetry": "Ag", "area_percent_of_strongest": null, "kinetic_energy_and_motion": "F 90%; stretches Bi–F"}, {"frequency_cm-1": 579, "symmetry": "Ag", "area_percent_of_strongest": null, "kinetic_energy_and_motion": "F 90%; stretches Bi–F"}, {"frequency_cm-1": 596, "symmetry": "Ag", "area_percent_of_strongest": null, "kinetic_energy_and_motion": "F 90%; stretches Bi–F"}], "optical_modes_by_where_symmetry_allows_them": {"Raman": "21Ag", "infrared": "21Au"}, "mean_electronic_permittivity_in_PBEsol": null}, "ground_state": {"method": "r²SCAN+rVV10", "program": "dft", "energy_above_hull_meV_per_atom": 0, "magnetic_order": "antiferromagnetic"}, "notes_on_the_results": {"notes": ["Those differ slightly, which adds to the error of any difference between the runs, and can by itself fail a check.", "By the unsettled areas, the line of largest area, at 538 cm⁻¹ and of symmetry Ag, has an efficiency of 10257 × 10⁻⁹ per cm and steradian, and 29% of the area of all the lines. Together, they have 35543 × 10⁻⁹ per cm and steradian.", "In the vibration at 538 cm⁻¹, with the largest move of an atom taken as 0.1 Å, the first-order changes of length include +0.02 to +0.11 Å for Bi–F (1.97 to 2.10 Å long, and changing most at 2.00) and −0.08 to −0.04 Å for Ag–F (2.11 to 2.39 Å long, and changing most at 2.39).", "For the three strongest lines by the unsettled areas, the sites with at least 15% of the kinetic energy are: F6 (63%) in the Ag line at 538 cm⁻¹; F4 (56%) and F3 (29%) in the Ag line at 297 cm⁻¹; F4 (39%), F3 (32%) and F6 (24%) in the Ag line at 473 cm⁻¹. An element's sites are numbered in the structure's order.", "With a least direct gap of only 0.66 eV in PBEsol, the Raman strengths are rough, and in our test a gap of 1.2 eV gave ZnO the wrong strongest line. They grow fast as a gap narrows, so any error in the gap shows in them, and a laser of 2.33 eV that is near the real gap, or above it, gives other strengths, by resonance.", "A separate calculation of its harmonic spectrum, by frozen waves, found no imaginary mode at its own wavevectors.", "The remaining notes are on the crystal's structure and ground state.", "Its volume ends 6% smaller than in the measured structure from which it began. The calculation leaves out thermal and zero-point expansion."]}, "run_times": {"this_property": ["r²SCAN+rVV10 finite-difference Γ-point phonons with their ground state (30 atoms, 60 k-points, spin-polarised): 2.0 h on 16 vCPUs (AMD EPYC).", "r²SCAN+rVV10 finite-difference Γ-point phonons with their ground state (30 atoms, 240 k-points, spin-polarised): 58 min on 16 vCPUs (AMD EPYC).", "PBEsol single point, 2 runs (30 atoms, spin-polarised): 7 s (24 k-points) and 15 s (112 k-points) on 16 vCPUs (AMD EPYC).", "PBEsol DFPT Raman tensors and χ⁽²⁾ with their ground state (30 atoms, 36 k-points, 96-point k-mesh for the field's response in a reduced basis, spin-polarised): 74 min on 32 vCPUs (Intel Xeon).", "PBEsol single point with band energies, 2 runs (30 atoms, 112 k-points, spin-polarised): 55 s (bands at 185 k-points) and 56 s (bands at 90 k-points) on 16 vCPUs.", "Together these used 87 vCPU-hours."]}}